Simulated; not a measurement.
{"conductor": "Ru (hcp)", "boundary": "(11-23)[1-100] symmetric tilt boundary", "disorientation_deg": 87, "guest": "O", "series": ["The resistance that guests add to the (11-23)[1-100] symmetric tilt boundary of Ru (hcp)", "The resistance that O adds to conductors' grain boundaries"], "method": "Landauer transmission at zero bias between two semi-infinite perfect crystals, from plane-wave PAW DFT in our DFT code, in r²SCAN, PBEsol and LAK (the meta-GGA of Lebeda, Aschebrock and Kümmel), all on one structure. The junction's potential comes from a slab of 102 atoms, with about 15 Å or more of each crystal, k-points that span 38 Å or more, a Gaussian smearing of 0.1 eV and no search for lower electronic states. Each crystal's potential comes from a bulk run of its own. The plane waves fade out smoothly around 540 eV in r²SCAN, 510 eV in PBEsol and 570 eV in LAK. The conductance per area, G, is averaged over the electrons' energies at 300 K, with the atoms at rest, and is summed over 488 inequivalent k-points in r²SCAN, which the program refined. With G₁ and G₂ the perfect crystals' ballistic conductances, the specific resistance is 1/G − (1/G₁ + 1/G₂)/2, a formula that takes the arriving electrons' directions to be randomised. 1 fΩ m² is 10⁻¹⁵ Ω m². Those sizes and methods are of the cell with 3.63 guests per nm². The clean boundary has the same cutoffs, in its own repeat.", "structure_found_by": "The clean boundary is flat, ordered and at 0 K. 1,621 trials on interatomic potentials, ranked by the learned potential PET-MAD, proposed its forms. r²SCAN relaxed the best in a periodic bicrystal, whose boundaries are about 13 Å apart, and this is the lowest that ended soundly, or the simplest that ties with it. It was then set between two perfect crystals at r²SCAN's lattice, which were held at the offset of that bicrystal's grains, and r²SCAN relaxed the 19 Å between them again, in a slab with about 7 Å or more of each. At 1.21 guests per nm², a learned potential proposed the guest's sites, r²SCAN relaxed 19 of them, and the lowest sound one was taken. Each denser cell starts from that site in a smaller repeat, with no new search, so it needn't be the lowest form at its coverage, and whether it would form wasn't calculated. Every cell was relaxed as a bicrystal with guests at one of its two boundaries, whose grains could part and slide, and then between perfect crystals as the clean one was. The guests are an ordered array, and not a random one. The dilute guest had no moment over 0.1 μB, so no cell has spin.", "tests": "On 15 ordered grain boundaries in 11 conductors, 25 Å of each crystal in the slab changed the resistance by at most 0.5%. Relaxing a region about 10 Å thicker around each of those boundaries changed its resistance by at most 2%. As a second code, SIESTA with TBtrans repeated 200 of our smaller ordered boundaries in PBEsol, on the same structures and by the same formula. Of those, 95 had a guest, and 183 were drawn at random. It gave no result on 2 more. Our DFT code's whole resistance differed from SIESTA's by a median 1.3%, and by at most 20%. In seven null tests, in which the guest was the host's own atom in a shaken supercell, the resistance came within 1.5% of the clean boundary's, and our margin for a real change is twice that. Without the refined run, what the guests add in the main method moved by a median 0.2% of the clean boundary's resistance, and by at most 3%, in 51 cells of 19 cases. A null test at copper's coherent twin was then 3.6% off, so without that run the margin is 7% at a boundary that reflects under a tenth.", "lab_check": "We found no usable measurement of what a known amount of an impurity adds to a boundary's resistance. On elemental metals' clean boundaries this method missed its lab check, as in earlier studies, since real polycrystals resisted up to several times as much.", "the_dilute_site": {"about": "In r²SCAN, PBEsol and RPBE, on r²SCAN's structures, scaled to each method's lattice, at a fixed length and at 0 K. A negative energy favours the boundary over the guest's lowest site in the bulk. In 20 tests, twice the area moved such an energy by about 0.04 eV on average (3 to 6% of the mean size), and by 0.2 eV at most. The lab check above isn't of these energies.", "sort": "an added atom", "distance_from_the_boundary's_plane_A": 0.38, "segregation_energy_eV": {"r²SCAN": -1.72, "PBEsol": -1.86, "RPBE": -1.6}}, "by_coverage": [{"guests_per_nm2": 1.21, "guests'_spacing_along_their_rows_and_between_those_A": [9.2, 9.0], "doubts": ["Some of these results are doubtful; see the notes after them."], "results": {"r²SCAN": {"specific_resistance_fOhm_m2": 0.617, "conductance_per_fOhm_m2": 0.8397, "perfect_crystal's_ballistic_conductance_per_fOhm_m2": 1.74, "percent_of_channels_reflected": 51.8, "program's_estimate_of_the_k_sum's_error_in_the_conductance_percent": 0.7}, "PBEsol": {"specific_resistance_fOhm_m2": 0.618, "conductance_per_fOhm_m2": 0.8364, "perfect_crystal's_ballistic_conductance_per_fOhm_m2": 1.73, "percent_of_channels_reflected": 51.7, "program's_estimate_of_the_k_sum's_error_in_the_conductance_percent": 0.8}, "LAK": {"specific_resistance_fOhm_m2": 0.623, "conductance_per_fOhm_m2": 0.8373, "perfect_crystal's_ballistic_conductance_per_fOhm_m2": 1.75, "percent_of_channels_reflected": 52.1, "program's_estimate_of_the_k_sum's_error_in_the_conductance_percent": 0.8}}, "clean_boundary's_specific_resistance_fOhm_m2": {"r²SCAN": 0.649, "PBEsol": 0.648, "LAK": 0.657}, "added_resistance_fOhm_m2": {"r²SCAN": -0.032, "PBEsol": -0.03, "LAK": -0.034}, "added_as_percent_of_the_clean": {"r²SCAN": -5, "PBEsol": -5, "LAK": -5}, "agreement": "All 3 methods with a value have it lower the resistance, by 5%.", "in_r²SCAN": {"guest's_neighbours_within_1.25_times_its_shortest_bonds_A": {"Ru": [2.0, 2.03, 2.05, 2.08, 2.29]}, "widening_over_the_clean_boundary_A": 0.08, "grains'_slide_from_the_start_A": 0.22, "largest_change_in_a_distance_under_3.5_A_from_the_start_A": 0.19, "guest's_Bader_charge_e": -1.0}, "notes_on_the_results": {"doubts": ["In r²SCAN and PBEsol and LAK this cell or the clean one lacks the second, refined self-consistent run, so their difference is less sure.", "In the transmission's longer slab r²SCAN leaves a force of 0.13 eV/Å on a relaxed atom."]}}, {"guests_per_nm2": 3.63, "guests'_spacing_along_their_rows_and_between_those_A": [4.7, 5.9], "doubts": ["Some of these results are doubtful; see the notes after them."], "results": {"r²SCAN": {"specific_resistance_fOhm_m2": 0.687, "conductance_per_fOhm_m2": 0.7927, "perfect_crystal's_ballistic_conductance_per_fOhm_m2": 1.74, "percent_of_channels_reflected": 54.5, "program's_estimate_of_the_k_sum's_error_in_the_conductance_percent": 0.7}, "PBEsol": {"specific_resistance_fOhm_m2": 0.686, "conductance_per_fOhm_m2": 0.791, "perfect_crystal's_ballistic_conductance_per_fOhm_m2": 1.73, "percent_of_channels_reflected": 54.3, "program's_estimate_of_the_k_sum's_error_in_the_conductance_percent": 0.7}, "LAK": {"specific_resistance_fOhm_m2": 0.694, "conductance_per_fOhm_m2": 0.7898, "perfect_crystal's_ballistic_conductance_per_fOhm_m2": 1.75, "percent_of_channels_reflected": 54.8, "program's_estimate_of_the_k_sum's_error_in_the_conductance_percent": 0.7}}, "clean_boundary's_specific_resistance_fOhm_m2": {"r²SCAN": 0.649, "PBEsol": 0.648, "LAK": 0.657}, "added_resistance_fOhm_m2": {"r²SCAN": 0.038, "PBEsol": 0.039, "LAK": 0.037}, "added_as_percent_of_the_clean": {"r²SCAN": 6, "PBEsol": 6, "LAK": 6}, "agreement": "All 3 methods with a value have it raise the resistance, by 6%.", "in_r²SCAN": {"guest's_neighbours_within_1.25_times_its_shortest_bonds_A": {"Ru": [2.04, 2.05, 2.08, 2.13, 2.2]}, "widening_over_the_clean_boundary_A": 0.25, "grains'_slide_from_the_start_A": 0.3, "largest_change_in_a_distance_under_3.5_A_from_the_start_A": 0.31, "guest's_Bader_charge_e": -1.01}, "notes_on_the_results": {"doubts": ["In r²SCAN and PBEsol and LAK this cell or the clean one lacks the second, refined self-consistent run, so their difference is less sure.", "In the transmission's longer slab r²SCAN leaves a force of 0.14 eV/Å on a relaxed atom."]}}], "the_boundary": {"about": "In r²SCAN, for the clean boundary in the periodic bicrystal. A bond joins atoms within 3.24 Å. An atom is disturbed if its neighbours lie, as a root mean square, over a tenth of the shortest bond from their places in either grain.", "lattice_constants_A": [2.704, 2.704, 4.262], "energy_J_m2": 1.886, "excess_volume_A3_per_A2": 0.29, "repeat's_area_A2": 27.6, "the_boundary's_plane_is": "no mirror or glide plane", "disturbed_atoms_per_nm2": 32.7, "net_bonds_missing_per_nm2": 7.3, "shortest_distances_A": {"bicrystal": {"Ru–Ru": 2.43}, "bulk": {"Ru–Ru": 2.64}}}, "structure_at_3.63_guests_per_nm2": {"guest's_place_among_the_atoms_between_counted_from_0": 19, "repeat_in_the_plane_A": [[4.6836, 0.0, 0.0], [-2.3418, 5.8839, 0.0]], "lower_crystal": {"fills_the_heights_below_A": 3.321, "vectors_A": [[4.6836, 0.0, 0.0], [2.3418, 5.8839, 0.0], [2.3418, 0.9321, 0.9794]], "atoms_A": [["Ru", 2.163, 1.556, 5.035], ["Ru", 3.725, 0.012, 6.504]]}, "atoms_between_A": [["Ru", -0.958, 3.097, 3.572], ["Ru", -0.178, 0.624, 4.059], ["Ru", 1.383, 4.041, 4.543], ["Ru", 2.162, 1.565, 5.033], ["Ru", -0.956, 4.97, 5.52], ["Ru", -0.175, 2.499, 6.01], ["Ru", 3.725, 0.018, 6.507], ["Ru", 2.167, 3.427, 6.988], ["Ru", 1.385, 0.957, 7.479], ["Ru", -0.182, 4.353, 7.984], ["Ru", 3.731, 1.871, 8.461], ["Ru", 2.174, 5.301, 8.952], ["Ru", 1.379, 2.817, 9.44], ["Ru", 2.162, 0.334, 9.937], ["Ru", -0.957, 3.778, 10.447], ["Ru", -0.125, 1.256, 10.883], ["Ru", 1.359, 4.688, 11.417], ["Ru", 2.123, 2.21, 11.841], ["Ru", -1.003, 5.509, 12.367], ["O", 3.854, 1.664, 12.768], ["Ru", 0.337, 3.315, 13.437], ["Ru", 1.205, 5.809, 13.869], ["Ru", 2.642, 2.45, 14.425], ["Ru", -1.172, 4.937, 14.884], ["Ru", 0.379, 1.508, 15.391], ["Ru", 1.147, 3.979, 15.823], ["Ru", 2.702, 0.593, 16.34], ["Ru", -1.187, 3.071, 16.848], ["Ru", -1.983, 5.518, 17.327], ["Ru", 1.141, 2.119, 17.824], ["Ru", 0.365, 4.591, 18.302], ["Ru", 3.484, 1.175, 18.789], ["Ru", 2.702, 3.659, 19.282], ["Ru", 1.144, 0.259, 19.772], ["Ru", 0.362, 2.729, 20.264], ["Ru", 1.141, 5.21, 20.755], ["Ru", 2.704, 1.804, 21.25], ["Ru", -1.198, 4.271, 21.728], ["Ru", 0.362, 0.865, 22.22], ["Ru", 1.142, 3.336, 22.706]], "upper_crystal": {"fills_the_heights_above_A": 22.956, "vectors_A": [[-4.6836, 0.0, 0.0], [-2.3418, -5.8839, 0.0], [-2.3418, -0.9321, 0.9794]], "atoms_A": [["Ru", 2.704, -1.296, 18.304], ["Ru", 1.143, 0.248, 19.773]]}}, "run_times": ["r²SCAN relaxation between two leads, in our DFT code (67 atoms): 12 s on one H200.", "r²SCAN relaxation of a bicrystal and its third vector, in our DFT code (157 atoms): 27 s on one H100.", "r²SCAN relaxation of a bicrystal and its third vector, in our DFT code (156 atoms): 155 s on 32 vCPUs (AMD EPYC).", "r²SCAN relaxation between two leads, in our DFT code, 2 runs (68 to 199 atoms): 200 to 1,463 s each on 32 vCPUs (AMD EPYC 9755, Intel Xeon).", "r²SCAN transmission in our DFT code (301 atoms): 556 s on one H100.", "PBEsol transmission in our DFT code (301 atoms): 540 s on one H100.", "LAK transmission in our DFT code (301 atoms): 618 s on one H100.", "r²SCAN transmission in our DFT code, 2 runs (101 to 102 atoms): 1,549 to 2,476 s each on 32 vCPUs (Intel Xeon).", "PBEsol transmission in our DFT code, 2 runs (101 to 102 atoms): 1,011 to 1,171 s each on 32 vCPUs (AMD EPYC, Intel Xeon).", "LAK transmission in our DFT code, 2 runs (101 to 102 atoms): 980 to 2,032 s each on 32 vCPUs (AMD EPYC, AMD EPYC 9755).", "r²SCAN relaxation of a bicrystal and its third vector, in our DFT code, 2 runs (52 to 53 atoms): 74 to 132 s each on 16 vCPUs (AMD EPYC, Intel Xeon 6975P-C)."]}